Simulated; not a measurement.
{"material": "amorphous SiO₂/largely crystalline HfO₂ with an oxide layer of 75% Li and 25% Mo", "family": "dipole layers between amorphous silica and largely crystalline hafnia", "design": {"dopant": "Mo", "codopant": "Li", "share": 75}, "added_cations_1e14_per_cm2": {"Li": 5.44, "Mo": 1.81}, "method": "Learned potentials made this structure. NEP89 quenched the two films, and PET-MAD relaxed them, and then, with every mass set to 25 u, melted the middle of the stack at 5000 K, held it at 3200 K for 4.5 ps, cooled it to 1400 K in 9 ps and then to 100 K, and relaxed it. r²SCAN at 500 eV (PAW, Γ point, dipole correction) then relaxed it for up to 12 steps, towards 0.12 eV/Å. Atoms tagged 0 stayed where the potentials put them, and those tagged 2 moved as one body. The undoped stacks' and crystalline oxides' values were calculated beforehand in the DFT code, with the same PAW files. A threshold shift is the vacuum step of a blank, which is the same stack with a layer of HfO₂, less this stack's.", "check_against_measurements": "This method missed its check: for six elements, differences between mean shifts were 0.32 V off, where 0.25 was allowed and predicting no change gives 0.44. That supports a large change's direction, and not its size. The other quantities are unchecked. No measured shift was compared for Li. No measured shift was compared for Mo.", "limits": "There is no silicon channel, gate metal or fixed charge, and the layer was put at the interface by hand. The potentials have no explicit long-range electrostatics. PET-MAD's energies favour large dipoles more than r²SCAN's do, so it probably exaggerates differences between layers. The slab's free faces can set its gap. The melt's height is fixed by an assumed volume for each oxide, which the added thickness mostly repeats.", "note": "This is one small glass. Its step scatters from glass to glass by 0.6 to 1.2 V, depending on the layer, so only the mean of many is a prediction. A state's shares are as the DFT code divides it among the atoms, and another division would give other shares.", "zero_of_the_shifts": "The blank only adds HfO₂ to HfO₂, which should shift nothing, yet its vacuum step lies 0.26 ± 0.05 V from that of the stack with no layer, for an unknown cause. So the zero of these shifts is unsure by about that much, and those from the blank were mostly more negative than the measured ones.", "threshold_shift_of_all_cells_V": {"mean": -0.818, "standard_error": 0.082, "cells": 128, "mean_from_the_stack_with_no_layer": -0.553}, "r2SCAN": {"vacuum_step_hafnia_less_silica_eV": 0.717, "slab_gap_eV": 2.009, "highest_filled_state_shares": {"O": 0.95, "Si": 0.0, "Hf": 0.05, "Li": 0.0, "Mo": 0.0}, "lowest_empty_state_shares": {"O": 0.39, "Si": 0.01, "Hf": 0.03, "Li": 0.01, "Mo": 0.56}, "threshold_shift_V": -1.772, "largest_force_left_eV_per_angstrom": 0.115, "dopants": {"Li": {"effective_coordination_number": 3.18, "oxygen_bond_angstrom": 1.95, "share_of_its_oxygens_on_Si": 0.42, "share_of_its_oxygens_on_Hf": 0.53}, "Mo": {"effective_coordination_number": 4.15, "oxygen_bond_angstrom": 1.796, "share_of_its_oxygens_on_Si": 0.1, "share_of_its_oxygens_on_Hf": 0.7}}, "Si_O_Si_bridges": 43, "oxygens_on_one_Si": 10, "O_O_bonds": 0}, "structure_from_the_learned_potentials": {"cell_angstrom": [10.5, 10.5, 28.0], "elements": "O Si O O O Si Si Si Si O O Si O O Si O O Si O O O Si O O O O O Si Si Si O O O O O Si O Si O Si O O O Si Si O O O Si Si O O Si O Si O O O O O O Si O O Si O O O O O O Si Hf O O Hf O Hf O Hf O O Hf O Hf O O O O O Hf Hf Hf O O Hf O O O Hf O Hf O Hf O O O O Hf Hf Hf Hf O Hf O O O Hf O O O O O Hf O Hf O O O O Hf O O O O Hf O O O O O Hf O O Li O O Li O O O Li O Mo Li O Li Mo O Li O", "tags": "00010110100001111010110111100011010001011100000110011110100001100101011122221121112222111111222122112222111122111222211221212211111221112122221111111111111111111", "positions_angstrom": [[9.705, 2.914, 5.157], [5.353, 4.503, 6.568], [2.316, 9.972, 5.682], [6.747, 3.118, 10.313], [0.91, 6.389, 7.497], [7.854, 2.792, 11.521], [6.476, 9.57, 10.791], [0.956, 6.766, 5.898], [3.328, 9.578, 14.349], [6.154, 0.969, 7.763], [7.594, 1.298, 5.595], [10.492, 2.656, 8.307], [0.578, 3.699, 7.212], [7.161, 8.144, 10.297], [3.713, 2.315, 11.109], [2.064, 6.582, 10.312], [1.913, 9.984, 10.298], [9.18, 1.547, 5.933], [6.093, 9.677, 12.339], [6.654, 5.392, 6.188], [0.745, 4.618, 11.392], [2.034, 0.029, 11.846], [1.204, 1.643, 8.685], [0.709, 0.102, 12.808], [7.029, 4.59, 14.507], [4.687, 1.884, 12.263], [6.338, 7.752, 14.76], [7.882, 5.614, 7.194], [3.874, 9.891, 6.218], [2.011, 6.292, 8.683], [8.813, 9.675, 12.295], [6.432, 5.705, 10.359], [5.508, 2.968, 6.051], [2.043, 10.403, 15.042], [10.183, 0.298, 5.584], [0.75, 9.684, 6.147], [4.953, 0.424, 5.515], [7.613, 6.697, 10.957], [9.308, 1.839, 7.532], [2.148, 4.888, 10.584], [9.972, 10.285, 9.872], [3.346, 3.94, 11.117], [0.666, 5.363, 5.075], [6.073, 1.426, 6.197], [3.725, 6.947, 6.38], [9.153, 5.271, 6.349], [5.13, 4.514, 8.189], [2.075, 4.661, 8.98], [9.759, 4.704, 10.67], [10.303, 4.247, 5.89], [4.221, 5.457, 5.923], [9.915, 3.604, 9.492], [0.896, 0.064, 9.15], [9.199, 1.793, 11.306], [6.391, 4.413, 9.348], [3.804, 10.355, 7.782], [0.569, 2.138, 14.234], [2.442, 7.147, 5.444], [4.506, 8.368, 6.143], [0.769, 9.697, 7.78], [0.193, 8.203, 5.681], [8.944, 0.178, 11.078], [7.486, 0.253, 10.347], [7.91, 7.113, 7.844], [4.909, 0.551, 8.732], [3.13, 9.726, 12.701], [7.689, 4.542, 8.415], [4.236, 1.739, 9.644], [3.37, 6.848, 7.977], [2.257, 1.64, 11.534], [9.146, 6.2, 10.295], [0.624, 0.484, 14.448], [0.863, 6.526, 22.486], [0.855, 2.523, 20.918], [0.863, 5.049, 21.103], [4.361, 1.272, 22.499], [0.82, 8.612, 17.065], [5.936, 0.914, 13.529], [2.613, 5.375, 22.919], [0.642, 2.409, 18.79], [3.907, 0.857, 17.629], [7.252, 2.242, 12.856], [6.11, 3.935, 21.392], [6.113, 0.123, 22.925], [0.859, 1.268, 22.498], [7.859, 10.302, 21.104], [6.112, 3.63, 19.379], [2.529, 3.448, 18.812], [4.703, 9.081, 17.058], [0.19, 3.004, 16.828], [3.123, 4.828, 17.088], [4.598, 2.305, 18.783], [7.862, 6.524, 22.489], [4.358, 7.772, 20.911], [0.861, 10.304, 21.097], [5.053, 7.249, 16.145], [2.61, 2.565, 22.873], [7.856, 2.525, 20.913], [3.556, 6.592, 17.61], [9.778, 10.144, 17.506], [6.114, 7.814, 22.866], [7.86, 1.273, 22.497], [4.362, 10.3, 21.11], [2.611, 3.933, 21.397], [1.173, 5.377, 16.552], [6.146, 9.042, 19.372], [9.281, 1.352, 18.438], [8.678, 4.199, 11.764], [6.111, 9.186, 21.394], [9.61, 9.189, 21.383], [6.019, 0.03, 16.649], [7.853, 8.612, 13.893], [9.637, 3.72, 19.28], [4.362, 6.519, 22.494], [2.605, 7.817, 22.864], [9.604, 2.569, 22.875], [7.857, 7.774, 20.904], [10.404, 6.982, 16.319], [2.651, 9.046, 19.234], [9.612, 5.38, 22.917], [4.36, 5.048, 21.104], [9.969, 0.028, 15.423], [9.612, 7.82, 22.854], [2.685, 9.745, 17.487], [4.358, 2.521, 20.914], [2.61, 9.186, 21.389], [7.785, 9.56, 17.243], [6.383, 6.938, 17.593], [9.21, 6.821, 17.742], [4.564, 0.03, 14.785], [7.66, 7.999, 18.676], [9.612, 0.125, 22.914], [6.111, 5.373, 22.917], [9.556, 9.076, 19.209], [1.164, 0.621, 17.966], [7.851, 2.788, 18.788], [2.606, 0.123, 22.918], [2.512, 3.782, 15.21], [7.861, 5.052, 21.101], [0.863, 7.774, 20.9], [6.108, 2.566, 22.868], [9.609, 3.937, 21.398], [4.677, 3.527, 17.263], [10.185, 4.831, 14.48], [0.426, 2.33, 12.289], [5.299, 9.765, 9.676], [7.474, 3.841, 17.029], [4.518, 7.921, 19.031], [7.783, 6.924, 12.508], [5.911, 2.175, 15.315], [4.762, 5.24, 15.649], [8.473, 5.634, 13.78], [7.142, 10.362, 14.818], [6.163, 3.9, 15.814], [0.796, 8.068, 19.094], [9.292, 7.598, 14.8], [6.431, 7.976, 8.473], [0.749, 3.729, 15.328], [6.409, 1.397, 18.124], [9.413, 7.581, 8.703], [3.377, 8.127, 14.974]]}, "structure_after_r2SCAN": {"cell_angstrom": [10.5, 10.5, 28.0], "elements": "O Si O O O Si Si Si Si O O Si O O Si O O Si O O O Si O O O O O Si Si Si O O O O O Si O Si O Si O O O Si Si O O O Si Si O O Si O Si O O O O O O Si O O Si O O O O O O Si Hf O O Hf O Hf O Hf O O Hf O Hf O O O O O Hf Hf Hf O O Hf O O O Hf O Hf O Hf O O O O Hf Hf Hf Hf O Hf O O O Hf O O O O O Hf O Hf O O O O Hf O O O O Hf O O O O O Hf O O Li O O Li O O O Li O Mo Li O Li Mo O Li O", "tags": "00010110100001111010110111100011010001011100000110011110100001100101011122221121112222111111222122112222111122111222211221212211111221112122221111111111111111111", "positions_angstrom": [[9.705, 2.914, 5.157], [5.353, 4.503, 6.568], [2.316, 9.972, 5.682], [6.728, 3.099, 10.276], [0.91, 6.389, 7.497], [7.844, 2.734, 11.471], [6.506, 9.563, 10.773], [0.956, 6.766, 5.898], [3.244, 9.481, 14.148], [6.154, 0.969, 7.763], [7.594, 1.298, 5.595], [10.492, 2.656, 8.307], [0.578, 3.699, 7.212], [7.197, 8.143, 10.226], [3.689, 2.308, 11.043], [2.048, 6.572, 10.311], [2.011, 9.948, 10.131], [9.18, 1.547, 5.933], [6.109, 9.642, 12.307], [6.654, 5.392, 6.188], [0.716, 4.596, 11.367], [2.07, -0.024, 11.671], [1.204, 1.643, 8.685], [0.678, -0.07, 12.505], [6.981, 4.809, 14.292], [4.664, 1.801, 12.144], [6.242, 7.969, 14.74], [7.882, 5.614, 7.194], [3.874, 9.891, 6.218], [2.011, 6.292, 8.683], [8.769, 9.697, 12.292], [6.397, 5.704, 10.351], [5.508, 2.968, 6.051], [1.899, 10.283, 14.773], [10.183, 0.298, 5.584], [0.75, 9.684, 6.147], [4.953, 0.424, 5.515], [7.551, 6.703, 10.989], [9.308, 1.839, 7.532], [2.126, 4.883, 10.578], [10.008, 10.221, 9.876], [3.32, 3.931, 11.109], [0.666, 5.363, 5.075], [6.073, 1.426, 6.197], [3.725, 6.947, 6.38], [9.153, 5.271, 6.349], [5.13, 4.514, 8.189], [2.093, 4.66, 8.968], [9.716, 4.708, 10.667], [10.303, 4.247, 5.89], [4.221, 5.457, 5.923], [9.916, 3.638, 9.459], [0.903, 0.062, 9.121], [9.228, 1.79, 11.187], [6.387, 4.41, 9.345], [3.804, 10.355, 7.782], [0.36, 1.939, 13.955], [2.442, 7.147, 5.444], [4.506, 8.368, 6.143], [0.769, 9.697, 7.78], [0.193, 8.203, 5.681], [8.964, 0.169, 11.06], [7.529, 0.213, 10.277], [7.91, 7.113, 7.844], [4.909, 0.551, 8.732], [3.155, 9.661, 12.506], [7.689, 4.542, 8.415], [4.212, 1.774, 9.56], [3.37, 6.848, 7.977], [2.228, 1.608, 11.422], [9.09, 6.205, 10.352], [0.476, 0.289, 14.126], [0.794, 6.31, 22.085], [0.786, 2.308, 20.517], [0.794, 4.834, 20.701], [4.292, 1.056, 22.097], [0.728, 8.356, 16.728], [5.832, 0.854, 13.525], [2.543, 5.16, 22.517], [0.558, 2.183, 18.43], [3.87, 0.557, 17.469], [7.269, 2.045, 12.74], [6.041, 3.72, 20.991], [6.044, -0.092, 22.524], [0.79, 1.053, 22.097], [7.79, 10.087, 20.703], [6.077, 3.447, 18.99], [2.456, 3.209, 18.446], [4.457, 8.716, 16.896], [0.026, 2.773, 16.492], [3.031, 4.601, 16.777], [4.54, 2.137, 18.414], [7.792, 6.309, 22.088], [4.288, 7.557, 20.51], [0.792, 10.088, 20.696], [4.9, 7.061, 15.837], [2.54, 2.35, 22.472], [7.787, 2.31, 20.512], [3.459, 6.335, 17.361], [9.733, 9.891, 17.186], [6.044, 7.6, 22.465], [7.791, 1.058, 22.096], [4.293, 10.085, 20.708], [2.542, 3.718, 20.996], [1.082, 5.09, 16.347], [6.209, 8.967, 18.763], [9.202, 1.094, 18.097], [8.635, 4.154, 11.729], [6.042, 8.971, 20.993], [9.541, 8.974, 20.982], [6.013, -0.51, 16.81], [7.886, 8.757, 14.006], [9.574, 3.506, 18.888], [4.292, 6.304, 22.092], [2.536, 7.602, 22.462], [9.534, 2.354, 22.473], [7.788, 7.559, 20.502], [10.361, 6.68, 16.039], [2.497, 8.799, 18.874], [9.543, 5.165, 22.515], [4.291, 4.833, 20.702], [9.782, -0.327, 14.978], [9.542, 7.605, 22.452], [2.569, 9.534, 17.148], [4.288, 2.306, 20.512], [2.54, 8.971, 20.988], [7.888, 9.044, 16.788], [6.303, 6.592, 17.213], [9.196, 6.467, 17.486], [4.439, -0.1, 14.691], [7.664, 7.59, 18.303], [9.543, -0.09, 22.513], [6.042, 5.158, 22.516], [9.488, 8.817, 18.837], [1.073, 0.422, 17.548], [7.794, 2.591, 18.374], [2.537, -0.092, 22.516], [2.365, 3.554, 14.879], [7.791, 4.837, 20.7], [0.794, 7.559, 20.499], [6.039, 2.351, 22.466], [9.54, 3.722, 20.996], [4.636, 3.402, 16.938], [10.136, 4.797, 14.273], [0.443, 2.336, 12.062], [5.307, 9.78, 9.678], [7.408, 3.572, 16.624], [4.259, 7.632, 18.642], [7.651, 7.029, 12.511], [5.583, 2.485, 14.734], [4.515, 5.139, 15.249], [8.462, 5.806, 13.714], [7.032, 10.495, 14.898], [6.065, 3.978, 15.481], [0.754, 7.799, 18.719], [9.2, 7.407, 14.634], [6.408, 7.96, 8.456], [0.616, 3.539, 15.029], [6.353, 1.178, 17.823], [9.086, 7.83, 9.007], [3.219, 7.996, 14.704]]}, "run_times": ["melt and quench of 2 cells with the learned potential PET-MAD, 64 runs (161 atoms): 2,026 to 5,312 s each on 4 vCPUs (AMD EPYC, Intel Xeon).", "r²SCAN relaxation, 128 runs (161 atoms): 101 to 1,311 s each on 16 vCPUs (AMD EPYC, Intel Xeon).", "HSE06 single point, 4 runs (161 atoms): 416 to 1,036 s each on 16 vCPUs (AMD EPYC, Intel Xeon)."]}